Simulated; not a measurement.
{"formula": "Ti4PtC2", "space_group": "Cmcm", "property": "relaxed structure and formation energy", "method": {"name": "r²SCAN", "program": "dft", "known_error": "On alloys and other crystals with few anions or none in our tests, it missed measured formation enthalpies by 0.05 eV per atom and volumes by 1.5% on average. Its competing phases and elements may have used any of our builds. Put on one zero, their energies agreed within 0.13 meV per atom in nine of ten, but about one magnetic run in fifty ended in another state."}, "notes": ["A learned potential took the relaxation's first steps, and DFT finished it. No distortion of lower symmetry was looked for, except any that an order of spins or orbitals brings, so the crystal may be unstable against one.", "The values with spin–orbit coupling rest on a further run, with no atom moved. All the others leave it out.", "The hull is built from a list of measured and predicted phases of these elements, in the same method. Most of those were relaxed by a learned potential and then loosely by DFT, which in a few left the potential's cell as it was.", "In our tests the cohesive energies of 22 transition metals missed by 0.4 eV per atom on average, and a compound carries its elements' errors in proportion.", "The states at the Fermi level are averaged over about 0.1 eV.", "A label such as Ti1 counts that element's sites, in the structure's order.", "The formation energy is relative to ω-Ti (lower in r²SCAN than its usual form), fcc Pt and graphite.", "Our list of phases has no other structure of this formula, so none was compared."], "structure": {"cell": {"a": 3.114, "b": 10.512, "c": 11.174}, "sites": [["Ti", "4a", 0, 0, 0], ["Ti", "4c", 0, 0.4207, 0.25], ["Ti", "8f", 0, 0.2632, 0.6047], ["Pt", "4c", 0, 0.1087, 0.25], ["C", "8f", 0, 0.3654, 0.0587]], "relaxed_in": "r²SCAN", "before_relaxation": {"source": "a calculated one from the Alexandria database", "space_group": "Cmcm", "cell": {"a": 3.123, "b": 10.545, "c": 11.232}, "sites": [["Ti", "4a", 0, 0, 0], ["Ti", "4c", 0, 0.4205, 0.25], ["Ti", "8f", 0, 0.2631, 0.6039], ["Pt", "4c", 0, 0.1092, 0.25], ["C", "8f", 0, 0.3658, 0.059]]}}, "values": {"formation_energy_eV_per_atom": -0.907, "energy_above_hull_meV_per_atom": 54, "cohesive_energy_eV_per_atom": 6.57, "band_gap_eV": 0.0, "states_at_fermi_level_per_eV_per_atom": 0.45, "unenhanced_sommerfeld_coefficient_mJ_per_K2_per_mol_of_atoms": 1.06, "density_g_per_cm3": 7.45, "volume_Å3_per_atom": 13.07, "magnetic_order": "none", "formation_energy_with_spin_orbit_eV_per_atom": -0.908, "band_gap_with_spin_orbit_eV": 0.0, "states_at_fermi_level_with_spin_orbit_per_eV_per_atom": 0.45, "dimensions_of_bonding": 3, "is_polar": false, "nearest_neighbours_Å": {"Ti–C": 2.12, "Ti–Pt": 2.52}, "neighbours": {"Ti1": "4 C at 2.20 Å, 12 Ti at 3.00 to 3.31 Å and 2 Pt at 3.02 Å", "Ti2": "2 C at 2.22 Å (150° apart), 2 Pt at 2.52 Å and 10 Ti (4 at 2.97, 2 at 3.11 and 4 at 3.31 Å) [1 more Pt at 3.28 Å]", "Ti3": "3 C (1 at 2.12 and 2 at 2.13 Å), 2 Pt at 2.62 Å and 10 Ti at 2.83 to 3.25 Å", "Pt": "8 Ti (2 at 2.52, 4 at 2.62 and 2 at 3.02 Å)", "C": "6 Ti at 2.12 to 2.22 Å [CTi₆ octahedron, angles 83 to 97°]"}, "shortest_distances_of_other_pairs_Å": {"Pt–Pt": 3.11}, "lowest_mixture_of_other_formulas": [{"formula": "Ti3PtC", "space_group": "R-3c", "share_of_atoms": 0.536, "formation_energy_eV_per_atom": -0.938, "structure_is_from": "Alexandria"}, {"formula": "Ti6C5", "space_group": "C2/m", "share_of_atoms": 0.393, "formation_energy_eV_per_atom": -0.984, "structure_is_from": "Alexandria"}, {"formula": "TiPt", "space_group": "P2_1/m", "share_of_atoms": 0.071, "formation_energy_eV_per_atom": -1.005, "structure_is_by_analogy": true}], "energy_above_that_mixture_meV_per_atom": 54}, "notes_on_the_results": {"notes": ["Through its 4 C, Ti1 shares edges with 4 Ti, and corners with 12 Ti (Ti–C–Ti 94 to 176°). Through its 2 C, Ti2 shares corners with 10 Ti (Ti–C–Ti 86 to 165°). Through its 3 C, Ti3 shares edges with 3 Ti, and corners with 9 Ti (Ti–C–Ti 86 to 176°). That count leaves out Pt.", "No lower state came from starting with parallel or opposed spins."]}, "run_times": {"relaxation_and_ground_state": ["The learned potential PET-MAD, first guess at the structure, which DFT may not use (14 atoms): 13 s on 4 vCPUs (AMD EPYC).", "r²SCAN single point, 8 runs (14 atoms): from 12 s (192 k-points, light settings) to 35 s (192 k-points, spin-polarised, light settings) on 4 vCPUs (AMD EPYC), summing to 3.2 min.", "r²SCAN single point, 3 runs: from 18 s (14 atoms, 576 k-points) to 28 s (28 atoms, 96 k-points, spin-polarised, light settings) on 16 vCPUs (AMD EPYC), summing to 65 s.", "r²SCAN relaxation (14 atoms, 240 k-points, 6 steps): 13 s on 16 vCPUs (AMD EPYC).", "r²SCAN single point with band energies (14 atoms, 324 k-points, bands at 240 k-points): 18 s on 16 vCPUs (AMD EPYC).", "r²SCAN single point with density of states (14 atoms, 96 k-points, 768-point k-mesh for the density of states): 10 s on 16 vCPUs (AMD EPYC).", "r²SCAN+SOC single point with density of states (14 atoms, 96 k-points, 768-point k-mesh for the density of states): 41 s on 16 vCPUs (AMD EPYC).", "Together these used 53 vCPU-minutes."]}}